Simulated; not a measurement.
{"formula": "CaZn2N2", "space_group": "P-3m1", "property": "relaxed structure and ground state", "method": {"name": "vdW-DF3-opt2", "program": "VASP 6.6.1", "in_general": "The crystal is relaxed with density functional theory in VASP, a plane-wave PAW code, using vdW-DF3-opt2, a nonlocal van der Waals functional, with spin. DFT starts from a learned potential's guess (PET-MAD or PET-OMat) where that lies near the starting structure, and from the starting structure too where the guess goes far. A few collinear magnetic orders are tried wherever a moment survives, and the relaxation keeps the starting symmetry unless such an order lowers it. All this is at 0 K, for perfectly ordered crystals, without zero-point energy, spin–orbit coupling or a Hubbard U. VASP gives the energies, forces and stresses, and our own optimiser moves the atoms and the cell, with the stress corrected for the finite cutoff."}, "values": {"volume_Å3_per_atom": 12.25, "density_g_per_cm3": 5.39, "formation_energy_eV_per_atom": -0.55, "band_gap_eV": 0.78, "least_direct_gap_eV": 0.78, "magnetic_order": "none"}, "structure": {"cell": {"a": 3.441, "c": 5.972}, "sites": [["Ca", "1a", 0, 0, 0], ["Zn", "2d", "1/3", "2/3", 0.3601], ["N", "2d", "1/3", "2/3", 0.7421]], "relaxed_in": "vdW-DF3-opt2", "starting_structure": "a calculated one from the Materials Project", "before_relaxation": {"space_group": "P-3m1", "cell": {"a": 3.446, "c": 5.99}, "sites": [["Ca", "1a", 0, 0, 0], ["Zn", "2d", "1/3", "2/3", 0.362], ["N", "2d", "1/3", "2/3", 0.7384]]}}, "notes_on_the_results": {"notes": ["Relaxed CaZn₂N₂: space group P-3m1, 5 atoms in the primitive cell, 12.25 Å³ per atom, 5.39 g/cm³", "Neighbours: Ca has 6 N at 2.51 Å and 6 Zn at 2.93 Å [CaN₆ octahedron, angles 86 to 94°]. Zn has 4 N (3 at 2.08 and 1 at 2.28 Å), 3 Zn at 2.60 Å and 3 Ca at 2.93 Å [ZnN₄ tetrahedron]. N has 4 Zn (3 at 2.08 and 1 at 2.28 Å) and 3 Ca at 2.51 Å. The shortest Ca–Ca distance is 3.44 Å.", "Formation energy: −0.550 eV per atom, from fcc Ca (space group Fm-3m), hcp Zn (space group P6_3/mmc) and N₂ molecules.", "Magnetism: no moments survive from a start with parallel spins.", "Band gap (vdW-DF3-opt2): 0.78 eV, direct, at Γ."]}, "run_times": {"this_calculation": ["VASP, vdW-DF3-opt2 single point, 3 runs (5 atoms): from 22 s (81 k-points, spin-polarised, light settings) to 31 s (576 k-points) on 16 vCPUs (AMD EPYC), summing to 83 s.", "The learned potential PET-OMat, finite-difference Hessian to precondition DFT's relaxation (5 atoms): 7 s on 4 vCPUs (Intel Xeon).", "VASP, vdW-DF3-opt2 relaxation (5 atoms, 196 k-points, 4 steps): 70 s on 16 vCPUs (AMD EPYC).", "VASP, vdW-DF3-opt2 single point with band energies (5 atoms, 375 k-points, bands at 241 k-points): 40 s on 16 vCPUs (Intel Xeon).", "Together these used 52 vCPU-minutes."]}}